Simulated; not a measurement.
{"formula": "Hg2P3Cl", "space_group": "C2/c", "property": "point defect", "of": {"defect": "Se on Cl's site"}, "method": {"name": "HSE06 supercell at one k-point, with the atoms held where r²SCAN left them after a search in PBEsol, and corrected for its size", "program": "VASP 6.6.1, with our DFT code for the band gap and the permittivities, and pydefect 0.10.1 for the correction", "known_error": "Only two deep acceptors' levels were checked, which were 0.06 and 0.13 eV deeper than measured; it binds localised holes less deeply than our study in r²SCAN, by up to 2 eV in the widest gaps."}, "notes": ["Charges from +3 to −1 were calculated, in a supercell of 48 atoms whose images lie 10.2 Å apart. There, at one mean-value k-point, away from Γ, VASP relaxed 20 defect structures with PBEsol, and then, with r²SCAN, the best at each charge that the defect held. A relaxation stops, often at its first step in the second functional, once it is predicted to gain under 4 meV more in the first or 8 meV in the second, and that gain is counted. One that runs out of steps may have up to 50 meV left. The size correction (after Kumagai and Oba) uses a static permittivity of 17 to 22 by axis.", "Only the nearest neighbours are listed, so longer bonds may be left out.", "The remaining notes are on the crystal's structure and ground state.", "The gap in r²SCAN is typically 20 to 30% too narrow, by our tests."], "caution": "Some of these results are doubtful; see the notes after them.", "structure": {"cell": {"a": 7.902, "b": 8.888, "c": 7.697, "beta": 97.99}, "sites": [["Hg", "8f", 0.2238, 0.1352, 0.1673], ["P", "4e", 0, 0.306, 0.25], ["P", "8f", 0.117, 0.4426, 0.4736], ["Cl", "4e", 0, 0.8722, 0.25]], "relaxed_in": "r²SCAN", "starting_structure": "a calculated one from the Materials Project"}, "values": {"host_band_gap_eV": 1.74, "stable_charges": null, "transition_levels": [{"charges": "+1/0", "above_valence_band_eV": null, "below_conduction_band_eV": null}, {"charges": "0/-1", "above_valence_band_eV": null, "below_conduction_band_eV": null}]}, "ground_state": {"method": "r²SCAN", "program": "our DFT code", "energy_above_hull_meV_per_atom": 0, "magnetic_order": "none"}, "notes_on_the_results": {"notes": ["VASP then ran HSE06 on five of the defect's structures and on the perfect cell, with the atoms held. Those are the states that were stable in r²SCAN or might become so, and the hybrid hasn't tested any other charge. The valence-band top is the perfect cell's highest level, moved by r²SCAN's step from its k-point to the true top, and the gap of 1.7 eV is HSE06's by our DFT code. These values leave out spin–orbit coupling, which hardly changes the ground state's gap.", "As the Fermi level rises through the gap, the defect's charge seems to go from +1 to 0, then −1. (+1/0) isn't settled: at a charge of 0, the study in r²SCAN, with self-interaction taken out, traps its hole, and the hybrid binds it less than that study does, and by under 0.6 eV if at all, on a structure from that study. The charge of +1 may not be stable at all, since the state at a charge of 0 may lie lower. (0/−1) isn't settled: at a charge of 0, the study in r²SCAN, with self-interaction taken out, traps its hole, and the hybrid binds it less than that study does, and by under 0.6 eV if at all, on a structure from that study. Whatever that state's energy, the charges +1 and −1 cross 0.14 eV above the valence-band top and 1.60 eV below the conduction-band bottom, so the acceptor level is at least that deep.", "Counting from the valence-band top, the study from r²SCAN's energies, in the same gap, has (+1/0) unsettled at 0.02 eV; (0/−1) at 0.31 eV. That study's energy at a charge of 0 isn't plain r²SCAN's, whose self-interaction tends to spread a carrier. The trapped hole's energy is taken from its orbital, as calculated in the same structure without that carrier.", "At a charge of −1, it has 6 Hg at 2.80 to 3.57 Å, where Cl had 6 Hg at 3.04 to 3.45 Å. At a charge of +1, it has 4 Hg at 2.69 to 3.19 Å, where Cl had 6 Hg at 3.04 to 3.45 Å (of which 2 Hg are now 3.59 to 4.60 Å away), and lies 1.0 Å off the site.", "With self-interaction taken out, the study in r²SCAN traps a hole 0.31 eV from the valence-band top, at a charge of 0. Methods can differ by half an eV or more on such a carrier, even on one structure.", "These further numbers aren't settled. A state at a charge of 0 isn't counted, since a carrier is bound less than in r²SCAN with its self-interaction taken out. If it is counted, then by HSE06's own states, at +2, +1, 0 and −1, (+1/0) lies 0.01 eV above the valence-band top, and (0/−1) lies 0.27 eV above the valence-band top."]}, "run_times": {"this_property": ["Our DFT code, r²SCAN single point (12 atoms, 36 k-points): 8 s on 4 vCPUs (AMD EPYC).", "Our DFT code, r²SCAN single point (12 atoms, 192 k-points): 7 s on 16 vCPUs (AMD EPYC).", "Our DFT code, HSE06 single point with band energies (12 atoms, 63 k-points, bands at 3 k-points): 2.4 min on 16 vCPUs (AMD EPYC).", "Our DFT code, r²SCAN single point with band energies (12 atoms, 75 k-points, bands at 4 k-points): 11 s on 4 vCPUs (AMD EPYC).", "Our DFT code, r²SCAN DFPT Γ-point phonons, permittivity and Born charges with their ground state (12 atoms, 60 k-points, further k-points of its own for the field's response): 69 s on 16 vCPUs (Intel Xeon).", "pydefect, finite-size charge corrections, 48 runs: 2 to 4 s each on 4 vCPUs, summing to 2.4 min.", "Its runs, timed or not, include those on the perfect crystal, and the semilocal search for the defect's structures."]}}